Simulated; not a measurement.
{"formula": "Cs2BaI2Cl2", "space_group": "I4/mmm", "property": "electric field gradients and quadrupole couplings", "method": {"name": "r²SCAN+rVV10", "program": "dft", "known_error": "In our tests on 74 crystals, 83 quadrupole couplings of various elements lay typically 10% from the measured ones, and within 25% four times in five, though small ones can be far off."}, "notes": ["The gradients are for atoms at rest. Vzz is the tensor's principal value of largest size. A coupling is the size of eQVzz/h, for the isotope's tabulated quadrupole moment Q (Stone, IAEA, INDC(NDS)-0833, 2021).", "Spin–orbit coupling is left out, which can move the gradients at and beside I. In our tests it moved some heavy elements' by next to nothing, and Bi's in Bi₂Se₃ by over half.", "The remaining notes are on the crystal's structure and ground state.", "The gap of a halide in r²SCAN+rVV10 is typically 25 to 35% too narrow, by our tests.", "With spin–orbit coupling a gap in r²SCAN+rVV10 is usually too narrow, so it needn't be nearer the real one than the gap without."], "values": {"sites": {"Cs": {"Vzz_1e21_V_per_m2": -1.42, "asymmetry": 0.0, "isotope": "133Cs", "quadrupole_coupling_size_MHz": 0.118, "highest_NQR_line_MHz": 0.025}, "Ba": {"Vzz_1e21_V_per_m2": 5.45, "asymmetry": 0.0, "isotope": "137Ba", "quadrupole_coupling_size_MHz": 31.1, "highest_NQR_line_MHz": 15.5}, "I": {"Vzz_1e21_V_per_m2": 0.42, "asymmetry": 0.0, "isotope": "127I", "quadrupole_coupling_size_MHz": 6.97, "highest_NQR_line_MHz": 2.09}, "Cl": {"Vzz_1e21_V_per_m2": 0.97, "asymmetry": 0.15, "Vzz_axis": "at right angles to c", "isotope": "35Cl", "quadrupole_coupling_size_MHz": 1.91, "highest_NQR_line_MHz": 0.957}}}, "structure": {"cell": {"a": 5.877, "c": 19.396}, "sites": [["Cs", "4e", 0, 0, 0.3681], ["Ba", "2a", 0, 0, 0], ["I", "4e", 0, 0, 0.1742], ["Cl", "4c", 0, 0.5, 0]], "relaxed_in": "r²SCAN+rVV10", "starting_structure": "a calculated one from the Alexandria database"}, "ground_state": {"method": "r²SCAN+rVV10", "program": "dft", "energy_above_hull_meV_per_atom": 97, "magnetic_order": "none"}, "notes_on_the_results": {"notes": ["By Löwdin's projections, Cl's p orbital along the axis of Vzz holds 1.84 electrons, and the two across it 1.83 each on average. These counts move charge from anions to cations, so they compare only between sites with like neighbours, and to about 0.03 electron. In our tests an imbalance of under 0.2 electron followed the gradient poorly."]}, "run_times": {"this_property": ["r²SCAN+rVV10 single point with electric field gradients (7 atoms, 147 k-points): 7 s on 4 vCPUs (AMD EPYC).", "r²SCAN+rVV10 single point (7 atoms, 147 k-points): 9 s on 4 vCPUs (AMD EPYC).", "Together these used 64 vCPU-seconds."]}}